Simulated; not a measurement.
{"formula": "Ba3Si2", "space_group": "P4_32_12", "property": "band gap under pressure", "method": {"name": "r²SCAN, from cells of slightly less and more volume with the shape and atoms relaxed, at 0 K", "program": "dft", "known_error": "In our tests of r²SCAN on nine mostly stiff crystals without moments, the gap's dE/d ln V was on average 1.0 eV from the measured one and its dE/dP 7 meV per GPa, though a soft crystal's error per GPa can be many times that."}, "caution": "Some of these results are doubtful; see the notes after them.", "values": {"gap_slope_with_pressure_meV_per_GPa": 10.9, "gap_slope_with_log_volume_eV": -0.35, "least_direct_gap_slope_with_log_volume_eV": -1.16, "hydrostatic_bulk_modulus_GPa": 32.3}, "structure": {"cell": {"a": 6.297, "c": 17.064}, "sites": [["Ba", "4a", 0.1681, 0.1681, 0], ["Ba", "8b", 0.0764, 0.3512, 0.388], ["Si", "8b", 0.0756, 0.1445, 0.7929]], "relaxed_in": "r²SCAN", "starting_structure": "a guess, made by putting other elements into another crystal's structure, and relaxing or resizing it with learned potentials"}, "ground_state": {"method": "r²SCAN", "program": "dft", "energy_above_hull_meV_per_atom": 0, "band_gap_eV": 0.54, "magnetic_order": "none"}, "notes_on_the_results": {"notes": ["With 2% less and more volume (steps of 0.02 in ln V), and the shape and atoms relaxed, the pressure changes by +0.67 and −0.62 GPa, which is a bulk modulus of 32.3 GPa. Each 1% of volume changes a by 0.38% and c by 0.24%.", "The r²SCAN gap changes by +6 meV when squeezed and by −8 meV when stretched, so dE/d ln V is −0.35 eV and dE/dP is 10.9 meV per GPa.", "The least direct gap changes by +22 meV when squeezed and by −24 meV when stretched, so its dE/d ln V is −1.16 eV and its dE/dP is 35.8 meV per GPa.", "A slope of under 1 eV in the volume is within the method's error, so even its sign is unsure.", "The remaining notes are on the crystal's structure and ground state.", "At its size, the gap in r²SCAN is typically 20 to 40% too narrow, by our tests, and can be under half the real one."]}, "run_times": {"this_property": ["r²SCAN relaxation in a fixed cell, 5 runs (20 atoms, 72 k-points): from 12 s (1 step) to 24 s (4 steps) on 16 vCPUs (AMD EPYC), summing to 93 s.", "r²SCAN single point with band energies, 3 runs (20 atoms, 32 k-points, bands at 23 k-points): 12 to 18 s each on 16 vCPUs (AMD EPYC), summing to 43 s.", "Together these used 36 vCPU-minutes."]}}